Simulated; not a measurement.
{"material": "Sc on In₂AsP(001)", "family": "semiconductors under one contact", "design": {"semiconductor": "In2AsP", "face": "(001)", "contact": "Sc"}, "name": "Sc on In₂AsP(001)", "semiconductor": "In2AsP", "semiconductor_face": "(001)", "contact": "Sc", "contact_structure": "hcp", "contact_space_group": "P6_3/mmc", "spin": "none, so any magnetic order is left out", "terminating_element": null, "segregated_element": null, "method": "Periodic cells of alternating semiconductor and contact, each with two interfaces and its own orientation of the contact, which takes the strain. The learned potential PET-MAD chose each cell's endings and arrangement. Our DFT code then relaxed all but the semiconductor's middle in r²SCAN (PAW, 480 eV). A barrier joins r²SCAN's Fermi level to the bulk's HSE06 band edges through the electrostatic potential in that middle, with spin–orbit coupling in the valence edge. It and the interface energy are means of the cell's two interfaces. The interface energy is against the bulk semiconductor and the strained contact, whose strain energy is the learned potential's, at the chemical potentials given, which are in the middle of any range that is left free, and against the pure element for any added atoms. That with no reservoir has each cell at the potentials that favour it least, of those that the two crystals allow with the difference between the two mixed elements held as given. A relaxation has settled once its forces are under 0.12 eV/Å and the next step promises under 0.03 eV, or once they are under 0.35 eV/Å and two steps have gained under 0.03 eV.", "check_against_measurements": {"summary": "The calculated electron barriers were compared with 84 published values, for cleanly laid metals and a few silicides on 16 semiconductors, and their difference between two semiconductors under one contact was 0.42 eV off (root mean square), or 0.38 eV without two partly finished cases. Diamond, SiC, GaN and ZnO were then set aside, as their barriers had been 0.6 to 1.2 eV off in separate checks of changing the contact, and on the other eleven it was 0.30 eV off, against 0.58 eV for predicting none, with barriers that were 0.16 eV too low on average, and nearly 0.4 eV on ZnS, ZnTe and CdTe. The difference between two contacts on one III–V crystal was worse than predicting none, and so was that between two nitrides or other such compounds on Si or Ge. On Ge, counting a later comparison, six of the seven contacts that were calculated under 0.35 eV measure 0.49 to 0.60. The ordered alloys, InAs, GaSb, AlSb, AlP, BP, BAs, BeTe, CdSe, the polar faces of CdS, compound contacts on any of these but Si and Ge, hole barriers, interface energies and the effect of changing the face are unchecked.", "properties": {"electron barrier": {"bar": "missed, with an error in a change of 0.42 eV, against a bar of 0.40 and 1.50 for predicting no change, once two partly finished cases are counted", "least_change_taken_as_resolved": "0.45 eV"}}, "failed": {"a barrier's change between two contacts on one III–V crystal": "an error in a change of 0.22 eV, against a bar of 0.40 and 0.17 for predicting no change", "a barrier's change between two nitrides or other such compounds on Si or Ge": "an error in a change of 0.36 eV, against a bar of 0.40 and 0.26 for predicting no change"}}, "notes": ["arsenic's chemical potential is against its layers as r²SCAN relaxed them, which lie much further apart than in grey arsenic", "every interface is clean and at 0 K; the search lets the outer 3 to 4 Å of each crystal mix, which for a reactive metal can take up most or all of the contact, as that may be only 11 Å thick", "the search is short and can miss the lowest arrangement, and the barriers have no image lowering or band bending", "the k-mesh is shifted to leave out the zone's centre, so states at a band's very edge aren't sampled; a negative barrier means that the Fermi level lies in the band, and its size is rough", "VASP supplied the band edges' small steps from the k-mesh to the true extrema, and the spin–orbit shift", "the two mixed elements' chemical potentials differ as the energies of formation of InAs and InP do, or as nearly as the contact allows", "In₂AsP is an ordered crystal, which stands for the alloy with equal parts"], "caution": "Some of these results are doubtful; see the notes after them.", "electron_barrier_eV": -0.27, "hole_barrier_eV": 1.02, "hse06_band_gap_eV": 0.75, "interface_energy_J_per_m2": -2.65, "interface_energy_with_no_reservoir_J_per_m2": -2.37, "values_are": "means over the cells", "cells_without_a_result": 0, "barrier_standard_error_eV": 0.08, "barrier_standard_error_is": "from the 0.14 eV by which such a contact's cells usually scatter", "chemical_potentials_against_the_elements_eV": {"In": -0.37, "As": -0.39, "P": -0.37, "Sc": 0.0}, "cells": [{"contact_face": "(0001)", "contact_strains_percent": [0.3, -6.3], "area_angstrom2": 108.3, "formula": "As32In54P32Sc81", "electron_barrier_eV": -0.29, "hole_barrier_eV": 1.04, "interface_energy_J_per_m2": -2.68, "k_mesh": [4, 2, 1], "largest_force_eV_per_angstrom": 0.098, "relaxation_settled": true, "thickest_mixed_layer_angstrom": 4.2, "contact_atoms": 81, "contact_atoms_over_3.6_angstrom_from_the_semiconductors": 36, "structure_from_the_learned_potential": {"lattice_angstrom": [[8.495, 4.248, 0.0], [-8.495, 8.496, 0.0], [0.654, 3.758, 45.796]], "species": ["Sc", "Sc", "Sc", "Sc", "Sc", "Sc", "Sc", "Sc", "Sc", "Sc", "Sc", "Sc", "P", "P", "P", "P", "P", "P", "Sc", "Sc", "Sc", "Sc", "Sc", "Sc", "Sc", "Sc", "Sc", "Sc", "P", "As", "In", "In", "In", "Sc", "In", "In", "In", "Sc", "As", "As", "As", "As", "As", "As", "In", "In", "In", "In", "In", "In", "P", "P", "P", "P", "P", "P", "In", "In", "In", "In", "In", "In", "As", "As", "As", "As", "As", "As", "In", "In", "In", "In", "In", "In", "P", "P", "P", "P", "P", "P", "In", "In", "In", "In", "In", "In", "As", "As", "As", "As", "As", "As", "In", "In", "In", "In", "In", "In", "P", "P", "P", "P", "P", "P", "In", "In", "In", "In", "In", "In", "As", "As", "As", "As", "As", "As", "In", "In", "In", "In", "In", "In", "P", "P", "P", "P", "P", "P", "In", "In", "In", "Sc", "Sc", "Sc", "In", "In", "As", "Sc", "Sc", "As", "Sc", "Sc", "In", "Sc", "Sc", "As", "As", "As", "As", "As", "P", "Sc", "Sc", "Sc", "Sc", "Sc", "Sc", "Sc", "Sc", "Sc", "Sc", "Sc", "Sc", "Sc", "Sc", "Sc", "Sc", "Sc", "Sc", "Sc", "Sc", "Sc", "Sc", "Sc", "Sc", "Sc", "Sc", "Sc", "Sc", "Sc", "Sc", "Sc", "Sc", "Sc", "Sc", "Sc", "Sc", "Sc", "Sc", "Sc", "Sc", "Sc", "Sc", "Sc", "Sc", "Sc", "Sc", "Sc", "Sc"], "cartesian_positions_angstrom": [[-1.962, 11.646, -18.024], [-2.064, 5.464, -17.896], [0.878, 9.94, -17.898], [-4.919, 7.053, -17.823], [-4.784, 10.074, -17.826], [-2.023, 2.152, -17.808], [0.904, 6.888, -17.77], [-1.936, 8.551, -17.736], [0.57, 3.867, -17.492], [0.69, 0.559, -17.522], [3.768, 4.654, -17.397], [3.808, 8.019, -17.353], [-3.767, 8.452, -15.948], [2.2, 2.545, -15.954], [-0.143, 8.51, -15.888], [6.611, 4.593, -15.888], [-2.04, 3.953, -15.822], [2.36, 6.064, -15.68], [-0.256, 5.842, -15.03], [-0.06, 11.126, -15.183], [-3.94, 5.86, -14.952], [4.953, 2.68, -15.011], [-0.252, 2.168, -14.871], [4.833, 6.324, -14.812], [-5.942, 8.792, -14.748], [1.957, 8.341, -14.478], [-2.052, 8.366, -14.038], [2.32, 4.087, -13.834], [-6.387, 6.553, -13.622], [-1.55, 10.707, -13.088], [-2.012, 5.726, -12.691], [4.256, 7.808, -12.279], [-4.445, 9.983, -12.381], [-8.312, 8.355, -12.253], [-0.068, 3.454, -12.165], [4.69, 4.622, -12.185], [0.023, 8.258, -12.023], [-4.776, 6.859, -11.663], [2.175, 4.336, -10.758], [-2.394, 8.283, -10.672], [2.229, 8.636, -10.571], [-6.331, 8.663, -10.522], [-2.184, 4.087, -10.493], [6.642, 4.223, -10.483], [2.129, 6.401, -9.02], [-6.393, 6.51, -8.867], [-2.163, 10.522, -9.028], [-2.121, 1.955, -8.853], [-2.11, 6.302, -8.923], [2.138, 2.308, -8.962], [4.247, 6.372, -7.501], [-4.247, 6.372, -7.501], [0.0, 10.62, -7.501], [0.0, 2.124, -7.501], [0.0, 6.372, -7.501], [4.247, 2.124, -7.501], [-4.247, 4.248, -6.048], [-4.247, 8.496, -6.048], [0.0, 0.0, -6.048], [0.0, 4.248, -6.048], [0.0, 8.496, -6.048], [4.247, 4.248, -6.048], [2.124, 8.496, -4.501], [-6.371, 8.496, -4.501], [6.371, 4.248, -4.501], [-2.124, 4.248, -4.501], [-2.124, 8.496, -4.501], [2.124, 4.248, -4.501], [2.124, 6.372, -2.952], [-6.371, 6.372, -2.952], [-2.124, 10.62, -2.952], [-2.124, 2.124, -2.952], [-2.124, 6.372, -2.952], [2.124, 2.124, -2.952], [4.247, 6.372, -1.5], [-4.247, 6.372, -1.5], [0.0, 10.62, -1.5], [0.0, 2.124, -1.5], [0.0, 6.372, -1.5], [4.247, 2.124, -1.5], [-4.247, 4.248, -0.047], [-4.247, 8.496, -0.047], [0.0, 0.0, -0.047], [0.0, 4.248, -0.047], [0.0, 8.496, -0.047], [4.247, 4.248, -0.047], [2.124, 8.496, 1.5], [-6.371, 8.496, 1.5], [6.371, 4.248, 1.5], [-2.124, 4.248, 1.5], [-2.124, 8.496, 1.5], [2.124, 4.248, 1.5], [2.124, 6.372, 3.048], [-6.371, 6.372, 3.048], [-2.124, 10.62, 3.048], [-2.124, 2.124, 3.048], [-2.124, 6.372, 3.048], [2.124, 2.124, 3.048], [4.247, 6.372, 4.501], [-4.247, 6.372, 4.501], [0.0, 10.62, 4.501], [0.0, 2.124, 4.501], [0.0, 6.372, 4.501], [4.247, 2.124, 4.501], [-4.247, 4.248, 5.954], [-4.247, 8.496, 5.954], [0.0, 0.0, 5.954], [0.0, 4.248, 5.954], [0.0, 8.496, 5.954], [4.247, 4.248, 5.954], [2.124, 8.496, 7.501], [-6.371, 8.496, 7.501], [6.371, 4.248, 7.501], [-2.124, 4.248, 7.501], [-2.124, 8.496, 7.501], [2.124, 4.248, 7.501], [2.082, 6.371, 8.972], [-6.496, 6.354, 9.112], [-2.05, 10.573, 9.214], [-2.008, 2.127, 8.872], [-2.122, 6.388, 9.042], [2.217, 2.137, 9.054], [-4.286, 6.468, 10.447], [4.335, 6.51, 10.357], [0.017, 6.338, 10.474], [0.009, 2.177, 10.497], [4.27, 2.33, 10.699], [0.021, 10.322, 10.963], [-5.163, 8.562, 11.701], [3.755, 8.63, 11.882], [-8.02, 8.579, 12.136], [6.343, 5.97, 11.982], [0.267, 4.346, 12.011], [0.629, 7.96, 12.322], [3.247, 4.743, 11.91], [-2.591, 8.2, 12.879], [-2.066, 4.073, 13.072], [4.271, 2.508, 13.517], [-0.818, 10.48, 13.692], [5.29, 4.917, 14.313], [4.354, 7.635, 14.65], [-5.549, 8.378, 14.698], [1.522, 5.746, 14.565], [-1.588, 6.144, 14.813], [-0.689, 1.823, 14.808], [0.5, 8.448, 14.994], [2.041, 2.457, 15.211], [-4.367, 6.003, 15.349], [0.375, 12.016, 15.389], [-2.969, 9.614, 15.44], [-1.677, 3.916, 16.172], [1.851, 10.272, 16.779], [6.555, 3.504, 16.646], [3.884, 5.214, 16.719], [0.889, 3.907, 17.13], [-1.077, 8.982, 17.203], [3.819, 2.119, 17.298], [1.548, 7.19, 17.193], [-3.91, 7.634, 17.414], [1.078, 0.646, 17.5], [-3.996, 4.33, 17.577], [-1.763, 2.145, 17.933], [-1.338, 5.865, 17.862], [-5.919, 7.901, 19.967], [-3.099, 9.323, 19.971], [2.353, 2.531, 19.981], [-0.464, 4.235, 20.192], [-3.233, 6.106, 20.191], [-0.312, 10.867, 19.695], [5.255, 4.02, 19.655], [2.384, 5.678, 19.789], [-0.325, 7.568, 20.061], [-0.353, 1.105, 20.348], [5.112, 7.187, 20.346], [2.404, 8.981, 19.884], [1.517, 0.996, 22.732], [4.313, 2.404, 22.616], [1.461, 4.181, 22.677], [-1.356, 5.974, 22.731], [-4.146, 7.742, 22.726], [7.115, 3.768, 22.668], [4.251, 5.535, 22.723], [1.512, 7.362, 22.671], [-1.308, 9.166, 22.65], [-1.391, 2.757, 22.803], [-4.224, 4.561, 22.809], [1.488, 10.57, 22.625], [-5.994, 7.914, 25.364], [-3.229, 9.272, 25.369], [2.434, 2.664, 25.363], [-0.387, 4.352, 25.325], [-3.253, 6.084, 25.509], [-0.347, 10.719, 25.328], [5.303, 3.928, 25.312], [2.385, 5.789, 25.417], [-0.396, 7.547, 25.363], [-0.355, 1.094, 25.284], [5.233, 7.142, 25.388], [2.437, 8.933, 25.446]]}, "structure_relaxed_in_r2scan": {"lattice_angstrom": [[8.495, 4.248, 0.0], [-8.495, 8.496, 0.0], [0.604, 3.685, 45.751]], "species": ["Sc", "Sc", "Sc", "Sc", "Sc", "Sc", "Sc", "Sc", "Sc", "Sc", "Sc", "Sc", "P", "P", "P", "P", "P", "P", "Sc", "Sc", "Sc", "Sc", "Sc", "Sc", "Sc", "Sc", "Sc", "Sc", "P", "As", "In", "In", "In", "Sc", "In", "In", "In", "Sc", "As", "As", "As", "As", "As", "As", "In", "In", "In", "In", "In", "In", "P", "P", "P", "P", "P", "P", "In", "In", "In", "In", "In", "In", "As", "As", "As", "As", "As", "As", "In", "In", "In", "In", "In", "In", "P", "P", "P", "P", "P", "P", "In", "In", "In", "In", "In", "In", "As", "As", "As", "As", "As", "As", "In", "In", "In", "In", "In", "In", "P", "P", "P", "P", "P", "P", "In", "In", "In", "In", "In", "In", "As", "As", "As", "As", "As", "As", "In", "In", "In", "In", "In", "In", "P", "P", "P", "P", "P", "P", "In", "In", "In", "Sc", "Sc", "Sc", "In", "In", "As", "Sc", "Sc", "As", "Sc", "Sc", "In", "Sc", "Sc", "As", "As", "As", "As", "As", "P", "Sc", "Sc", "Sc", "Sc", "Sc", "Sc", "Sc", "Sc", "Sc", "Sc", "Sc", "Sc", "Sc", "Sc", "Sc", "Sc", "Sc", "Sc", "Sc", "Sc", "Sc", "Sc", "Sc", "Sc", "Sc", "Sc", "Sc", "Sc", "Sc", "Sc", "Sc", "Sc", "Sc", "Sc", "Sc", "Sc", "Sc", "Sc", "Sc", "Sc", "Sc", "Sc", "Sc", "Sc", "Sc", "Sc", "Sc", "Sc"], "cartesian_positions_angstrom": [[-1.934, 11.665, -18.071], [-2.002, 5.483, -17.95], [0.876, 9.996, -17.872], [-4.898, 7.006, -17.818], [-4.806, 10.071, -17.866], [-1.957, 2.174, -17.816], [0.886, 6.958, -17.784], [-1.993, 8.592, -17.718], [0.618, 3.943, -17.433], [0.686, 0.586, -17.506], [3.854, 4.657, -17.376], [3.87, 8.033, -17.323], [-3.799, 8.482, -15.932], [2.21, 2.52, -15.945], [-0.228, 8.543, -15.884], [6.515, 4.606, -15.928], [-2.085, 3.988, -15.843], [2.34, 6.056, -15.76], [-0.283, 5.911, -15.053], [-0.123, 11.142, -15.171], [-3.95, 5.861, -14.945], [4.938, 2.664, -15.01], [-0.291, 2.201, -14.903], [4.816, 6.342, -14.788], [-5.962, 8.756, -14.742], [1.955, 8.401, -14.656], [-2.151, 8.34, -13.977], [2.293, 4.101, -13.862], [-6.496, 6.54, -13.575], [-1.626, 10.714, -13.077], [-2.015, 5.615, -12.741], [4.214, 7.868, -12.29], [-4.517, 9.93, -12.406], [-8.284, 8.318, -12.285], [-0.09, 3.308, -12.146], [4.649, 4.601, -12.193], [0.09, 8.267, -12.096], [-4.757, 6.896, -11.74], [2.151, 4.3, -10.762], [-2.373, 8.286, -10.713], [2.238, 8.602, -10.543], [-6.341, 8.62, -10.481], [-2.154, 4.067, -10.472], [6.618, 4.22, -10.502], [2.125, 6.37, -9.032], [-6.383, 6.452, -8.874], [-2.159, 10.509, -9.061], [-2.12, 1.955, -8.868], [-2.118, 6.286, -8.958], [2.134, 2.29, -8.974], [4.247, 6.372, -7.501], [-4.247, 6.372, -7.501], [0.0, 10.62, -7.501], [0.0, 2.124, -7.501], [0.0, 6.372, -7.501], [4.247, 2.124, -7.501], [-4.247, 4.248, -6.048], [-4.247, 8.496, -6.048], [0.0, 0.0, -6.048], [0.0, 4.248, -6.048], [0.0, 8.496, -6.048], [4.247, 4.248, -6.048], [2.124, 8.496, -4.501], [-6.371, 8.496, -4.501], [6.371, 4.248, -4.501], [-2.124, 4.248, -4.501], [-2.124, 8.496, -4.501], [2.124, 4.248, -4.501], [2.124, 6.372, -2.952], [-6.371, 6.372, -2.952], [-2.124, 10.62, -2.952], [-2.124, 2.124, -2.952], [-2.124, 6.372, -2.952], [2.124, 2.124, -2.952], [4.247, 6.372, -1.5], [-4.247, 6.372, -1.5], [0.0, 10.62, -1.5], [0.0, 2.124, -1.5], [0.0, 6.372, -1.5], [4.247, 2.124, -1.5], [-4.247, 4.248, -0.047], [-4.247, 8.496, -0.047], [0.0, 0.0, -0.047], [0.0, 4.248, -0.047], [0.0, 8.496, -0.047], [4.247, 4.248, -0.047], [2.124, 8.496, 1.5], [-6.371, 8.496, 1.5], [6.371, 4.248, 1.5], [-2.124, 4.248, 1.5], [-2.124, 8.496, 1.5], [2.124, 4.248, 1.5], [2.124, 6.372, 3.048], [-6.371, 6.372, 3.048], [-2.124, 10.62, 3.048], [-2.124, 2.124, 3.048], [-2.124, 6.372, 3.048], [2.124, 2.124, 3.048], [4.247, 6.372, 4.501], [-4.247, 6.372, 4.501], [0.0, 10.62, 4.501], [0.0, 2.124, 4.501], [0.0, 6.372, 4.501], [4.247, 2.124, 4.501], [-4.247, 4.248, 5.954], [-4.247, 8.496, 5.954], [0.0, 0.0, 5.954], [0.0, 4.248, 5.954], [0.0, 8.496, 5.954], [4.247, 4.248, 5.954], [2.124, 8.496, 7.501], [-6.371, 8.496, 7.501], [6.371, 4.248, 7.501], [-2.124, 4.248, 7.501], [-2.124, 8.496, 7.501], [2.124, 4.248, 7.501], [2.099, 6.373, 8.994], [-6.475, 6.349, 9.118], [-2.062, 10.57, 9.239], [-2.028, 2.129, 8.906], [-2.135, 6.386, 9.065], [2.216, 2.143, 9.065], [-4.294, 6.442, 10.463], [4.324, 6.508, 10.4], [0.018, 6.343, 10.458], [0.021, 2.184, 10.499], [4.252, 2.296, 10.667], [0.04, 10.368, 10.902], [-5.104, 8.548, 11.715], [3.738, 8.633, 11.964], [-7.979, 8.585, 12.066], [6.365, 5.977, 11.999], [0.316, 4.371, 12.012], [0.519, 8.015, 12.315], [3.316, 4.694, 11.933], [-2.527, 8.334, 12.908], [-2.04, 4.111, 13.02], [4.298, 2.455, 13.546], [-0.832, 10.617, 13.674], [5.338, 4.854, 14.298], [4.599, 7.581, 14.744], [-5.545, 8.342, 14.704], [1.592, 5.823, 14.498], [-1.601, 6.191, 14.842], [-0.67, 1.83, 14.825], [0.421, 8.461, 14.987], [2.064, 2.43, 15.211], [-4.382, 5.956, 15.362], [0.398, 12.072, 15.382], [-2.98, 9.558, 15.483], [-1.625, 3.931, 16.174], [1.809, 10.268, 16.759], [6.569, 3.474, 16.638], [3.83, 5.17, 16.714], [0.888, 3.885, 17.117], [-1.102, 8.932, 17.265], [3.82, 2.1, 17.348], [1.511, 7.19, 17.193], [-3.956, 7.577, 17.502], [1.076, 0.641, 17.548], [-4.059, 4.289, 17.663], [-1.806, 2.139, 17.914], [-1.368, 5.812, 17.966], [-5.903, 7.979, 20.051], [-3.078, 9.382, 20.035], [2.29, 2.557, 19.988], [-0.528, 4.206, 20.262], [-3.274, 6.097, 20.258], [-0.303, 10.901, 19.684], [5.217, 4.037, 19.596], [2.326, 5.681, 19.749], [-0.366, 7.585, 20.131], [-0.402, 1.076, 20.367], [5.026, 7.178, 20.421], [2.339, 9.058, 19.831], [1.47, 1.012, 22.757], [4.248, 2.388, 22.544], [1.417, 4.18, 22.641], [-1.379, 5.95, 22.724], [-4.135, 7.745, 22.721], [7.035, 3.716, 22.63], [4.212, 5.48, 22.766], [1.537, 7.35, 22.602], [-1.299, 9.145, 22.676], [-1.437, 2.719, 22.836], [-4.254, 4.565, 22.836], [1.469, 10.589, 22.605], [-5.947, 7.964, 25.327], [-3.2, 9.311, 25.265], [2.403, 2.733, 25.327], [-0.409, 4.351, 25.258], [-3.255, 6.093, 25.492], [-0.311, 10.741, 25.274], [5.292, 3.932, 25.261], [2.341, 5.843, 25.394], [-0.399, 7.55, 25.264], [-0.373, 1.084, 25.212], [5.204, 7.14, 25.327], [2.422, 8.959, 25.414]]}}, {"contact_face": "(0001)", "contact_strains_percent": [4.2, 0.3], "area_angstrom2": 90.2, "formula": "As27In45P27Sc62", "electron_barrier_eV": -0.13, "hole_barrier_eV": 0.88, "interface_energy_J_per_m2": -2.6, "rough_electron_barriers_at_the_semiconductors_upper_and_lower_faces_from_the_field_in_its_middle_eV": [0.0, -0.26], "k_mesh": [4, 2, 1], "largest_force_eV_per_angstrom": 0.033, "relaxation_settled": true, "thickest_mixed_layer_angstrom": 4.4, "contact_atoms": 62, "contact_atoms_over_3.6_angstrom_from_the_semiconductors": 27, "structure_from_the_learned_potential": {"lattice_angstrom": [[4.247, 4.248, 0.0], [-12.742, 8.496, 0.0], [-0.394, 3.539, 45.641]], "species": ["Sc", "Sc", "Sc", "Sc", "Sc", "Sc", "Sc", "Sc", "Sc", "P", "As", "P", "As", "P", "P", "Sc", "Sc", "Sc", "Sc", "Sc", "P", "Sc", "Sc", "In", "In", "In", "In", "In", "Sc", "As", "As", "As", "As", "As", "In", "In", "In", "In", "In", "P", "P", "P", "P", "P", "In", "In", "In", "In", "In", "As", "As", "As", "As", "As", "In", "In", "In", "In", "In", "P", "P", "P", "P", "P", "In", "In", "In", "In", "In", "As", "As", "As", "As", "As", "In", "In", "In", "In", "In", "P", "P", "P", "P", "P", "In", "In", "In", "In", "In", "As", "As", "As", "As", "As", "In", "In", "In", "In", "In", "P", "P", "P", "P", "P", "In", "In", "In", "Sc", "In", "Sc", "P", "As", "In", "Sc", "Sc", "Sc", "Sc", "Sc", "Sc", "Sc", "As", "As", "P", "As", "As", "Sc", "Sc", "Sc", "Sc", "Sc", "Sc", "Sc", "Sc", "Sc", "Sc", "Sc", "Sc", "Sc", "Sc", "Sc", "Sc", "Sc", "Sc", "Sc", "Sc", "Sc", "Sc", "Sc", "Sc", "Sc", "Sc", "Sc", "Sc", "Sc", "Sc", "Sc", "Sc", "Sc", "Sc", "Sc", "Sc"], "cartesian_positions_angstrom": [[-9.562, 10.165, -17.632], [-2.34, 3.156, -17.651], [0.872, 4.043, -17.642], [-10.247, 6.94, -17.55], [-1.411, 6.464, -17.379], [-3.871, 8.718, -17.221], [-4.663, 5.475, -17.091], [-7.245, 8.001, -17.04], [-0.05, 0.475, -16.622], [1.576, 2.441, -15.803], [-7.711, 10.473, -15.716], [-2.453, 4.832, -15.671], [1.744, 5.643, -15.673], [-1.948, 8.344, -15.55], [-5.332, 7.419, -15.431], [-0.676, 3.165, -14.656], [-4.065, 3.16, -14.572], [-9.87, 9.048, -14.576], [-5.442, 9.795, -14.443], [-3.23, 6.688, -14.141], [0.347, 0.814, -13.771], [-6.37, 5.854, -13.65], [2.273, 3.967, -13.616], [-7.85, 10.959, -12.824], [-0.17, 5.218, -12.317], [-8.56, 7.696, -12.221], [-4.265, 4.314, -11.938], [-4.252, 8.59, -11.928], [0.07, 1.729, -11.438], [2.13, 4.304, -10.786], [-10.711, 8.494, -10.65], [-1.995, 4.185, -10.561], [-6.499, 8.472, -10.554], [-6.373, 4.279, -10.358], [-6.385, 10.655, -8.98], [-2.124, 6.296, -8.937], [-6.364, 6.441, -8.894], [2.194, 2.128, -8.98], [-2.17, 2.055, -8.934], [-8.495, 6.372, -7.501], [0.0, 6.372, -7.501], [-4.247, 6.372, -7.501], [-8.495, 10.62, -7.501], [0.0, 2.124, -7.501], [-8.495, 8.496, -6.048], [-4.247, 4.248, -6.048], [-4.247, 8.496, -6.048], [0.0, 0.0, -6.048], [0.0, 4.248, -6.048], [-10.618, 8.496, -4.501], [-6.371, 4.248, -4.501], [-6.371, 8.496, -4.501], [2.124, 4.248, -4.501], [-2.124, 4.248, -4.501], [-6.371, 10.62, -2.952], [-2.124, 6.372, -2.952], [-6.371, 6.372, -2.952], [2.124, 2.124, -2.952], [-2.124, 2.124, -2.952], [-8.495, 6.372, -1.5], [0.0, 6.372, -1.5], [-4.247, 6.372, -1.5], [-8.495, 10.62, -1.5], [0.0, 2.124, -1.5], [-8.495, 8.496, -0.047], [-4.247, 4.248, -0.047], [-4.247, 8.496, -0.047], [0.0, 0.0, -0.047], [0.0, 4.248, -0.047], [-10.618, 8.496, 1.5], [-6.371, 4.248, 1.5], [-6.371, 8.496, 1.5], [2.124, 4.248, 1.5], [-2.124, 4.248, 1.5], [-6.371, 10.62, 3.048], [-2.124, 6.372, 3.048], [-6.371, 6.372, 3.048], [2.124, 2.124, 3.048], [-2.124, 2.124, 3.048], [-8.495, 6.372, 4.501], [0.0, 6.372, 4.501], [-4.247, 6.372, 4.501], [-8.495, 10.62, 4.501], [0.0, 2.124, 4.501], [-8.495, 8.496, 5.954], [-4.247, 4.248, 5.954], [-4.247, 8.496, 5.954], [0.0, 0.0, 5.954], [0.0, 4.248, 5.954], [-10.618, 8.496, 7.501], [-6.371, 4.248, 7.501], [-6.371, 8.496, 7.501], [2.124, 4.248, 7.501], [-2.124, 4.248, 7.501], [-6.456, 10.602, 9.028], [-2.062, 6.414, 9.002], [-6.401, 6.37, 9.066], [2.096, 2.114, 9.116], [-2.072, 2.107, 9.005], [-4.179, 6.688, 10.362], [-8.583, 6.416, 10.428], [-8.527, 10.52, 10.583], [0.052, 6.29, 10.544], [-0.084, 2.007, 10.751], [-3.517, 4.86, 11.944], [-8.696, 8.397, 12.073], [-4.433, 8.686, 12.071], [-0.343, 4.258, 12.15], [-12.217, 8.186, 12.256], [-2.25, 2.007, 12.236], [-6.139, 5.038, 12.878], [1.961, 3.785, 13.34], [-0.882, 6.921, 13.394], [-6.482, 7.325, 14.268], [-10.059, 7.334, 14.579], [-3.1, 8.34, 14.876], [0.132, 2.474, 15.008], [-2.454, 4.674, 15.052], [1.178, 5.576, 15.287], [-9.116, 11.656, 15.286], [-7.336, 9.649, 15.596], [-4.543, 6.444, 15.86], [-11.238, 9.038, 16.182], [-8.141, 6.253, 16.218], [-0.997, 6.988, 16.211], [-5.417, 8.619, 17.409], [-8.736, 8.486, 17.553], [-0.47, 4.426, 17.707], [-6.043, 5.332, 17.705], [-1.024, 1.025, 17.735], [-7.349, 11.331, 17.904], [1.918, 2.377, 17.987], [-3.417, 3.282, 18.019], [-2.909, 6.524, 17.992], [-2.3, 4.76, 20.497], [1.042, 5.606, 20.418], [-4.8, 7.082, 20.375], [-5.643, 3.796, 20.441], [-7.085, 9.406, 20.358], [-8.141, 6.135, 20.162], [-9.31, 11.879, 20.503], [-10.332, 8.626, 20.462], [-0.004, 2.423, 20.462], [-3.746, 3.349, 22.971], [-0.414, 4.307, 23.026], [-6.165, 5.746, 22.957], [-2.851, 6.662, 22.994], [-8.445, 8.071, 23.015], [-5.172, 9.038, 22.993], [-10.793, 10.443, 23.069], [-7.474, 11.36, 23.026], [-1.335, 1.022, 23.074], [-2.321, 4.708, 25.522], [0.89, 5.667, 25.527], [-4.747, 7.125, 25.589], [-5.642, 3.884, 25.492], [-7.087, 9.474, 25.743], [-8.024, 6.143, 25.681], [-9.325, 11.829, 25.579], [-10.367, 8.488, 25.654], [0.039, 2.476, 25.656]]}, "structure_relaxed_in_r2scan": {"lattice_angstrom": [[4.247, 4.248, 0.0], [-12.742, 8.496, 0.0], [-0.362, 3.581, 45.552]], "species": ["Sc", "Sc", "Sc", "Sc", "Sc", "Sc", "Sc", "Sc", "Sc", "P", "As", "P", "As", "P", "P", "Sc", "Sc", "Sc", "Sc", "Sc", "P", "Sc", "Sc", "In", "In", "In", "In", "In", "Sc", "As", "As", "As", "As", "As", "In", "In", "In", "In", "In", "P", "P", "P", "P", "P", "In", "In", "In", "In", "In", "As", "As", "As", "As", "As", "In", "In", "In", "In", "In", "P", "P", "P", "P", "P", "In", "In", "In", "In", "In", "As", "As", "As", "As", "As", "In", "In", "In", "In", "In", "P", "P", "P", "P", "P", "In", "In", "In", "In", "In", "As", "As", "As", "As", "As", "In", "In", "In", "In", "In", "P", "P", "P", "P", "P", "In", "In", "In", "Sc", "In", "Sc", "P", "As", "In", "Sc", "Sc", "Sc", "Sc", "Sc", "Sc", "Sc", "As", "As", "P", "As", "As", "Sc", "Sc", "Sc", "Sc", "Sc", "Sc", "Sc", "Sc", "Sc", "Sc", "Sc", "Sc", "Sc", "Sc", "Sc", "Sc", "Sc", "Sc", "Sc", "Sc", "Sc", "Sc", "Sc", "Sc", "Sc", "Sc", "Sc", "Sc", "Sc", "Sc", "Sc", "Sc", "Sc", "Sc", "Sc", "Sc"], "cartesian_positions_angstrom": [[-9.564, 10.119, -17.649], [-2.395, 3.151, -17.673], [0.869, 4.03, -17.624], [-10.295, 6.867, -17.552], [-1.432, 6.486, -17.392], [-3.847, 8.733, -17.194], [-4.618, 5.47, -17.103], [-7.337, 7.932, -16.906], [-0.008, 0.436, -16.653], [1.571, 2.416, -15.796], [-7.734, 10.411, -15.692], [-2.411, 4.803, -15.656], [1.807, 5.64, -15.714], [-1.89, 8.329, -15.545], [-5.291, 7.443, -15.457], [-0.678, 3.125, -14.636], [-4.033, 3.128, -14.567], [-9.868, 9.028, -14.549], [-5.383, 9.852, -14.465], [-3.205, 6.691, -14.166], [0.36, 0.758, -13.743], [-6.375, 5.914, -13.731], [2.289, 3.96, -13.676], [-7.816, 10.928, -12.831], [-0.125, 5.13, -12.282], [-8.569, 7.638, -12.197], [-4.265, 4.44, -11.958], [-4.269, 8.464, -11.967], [0.082, 1.722, -11.428], [2.142, 4.295, -10.802], [-10.713, 8.466, -10.656], [-2.002, 4.217, -10.568], [-6.507, 8.48, -10.55], [-6.381, 4.285, -10.383], [-6.392, 10.648, -8.978], [-2.122, 6.328, -8.945], [-6.368, 6.441, -8.912], [2.19, 2.098, -8.989], [-2.165, 2.06, -8.957], [-8.495, 6.372, -7.501], [0.0, 6.372, -7.501], [-4.247, 6.372, -7.501], [-8.495, 10.62, -7.501], [0.0, 2.124, -7.501], [-8.495, 8.496, -6.048], [-4.247, 4.248, -6.048], [-4.247, 8.496, -6.048], [0.0, 0.0, -6.048], [0.0, 4.248, -6.048], [-10.618, 8.496, -4.501], [-6.371, 4.248, -4.501], [-6.371, 8.496, -4.501], [2.124, 4.248, -4.501], [-2.124, 4.248, -4.501], [-6.371, 10.62, -2.952], [-2.124, 6.372, -2.952], [-6.371, 6.372, -2.952], [2.124, 2.124, -2.952], [-2.124, 2.124, -2.952], [-8.495, 6.372, -1.5], [0.0, 6.372, -1.5], [-4.247, 6.372, -1.5], [-8.495, 10.62, -1.5], [0.0, 2.124, -1.5], [-8.495, 8.496, -0.047], [-4.247, 4.248, -0.047], [-4.247, 8.496, -0.047], [0.0, 0.0, -0.047], [0.0, 4.248, -0.047], [-10.618, 8.496, 1.5], [-6.371, 4.248, 1.5], [-6.371, 8.496, 1.5], [2.124, 4.248, 1.5], [-2.124, 4.248, 1.5], [-6.371, 10.62, 3.048], [-2.124, 6.372, 3.048], [-6.371, 6.372, 3.048], [2.124, 2.124, 3.048], [-2.124, 2.124, 3.048], [-8.495, 6.372, 4.501], [0.0, 6.372, 4.501], [-4.247, 6.372, 4.501], [-8.495, 10.62, 4.501], [0.0, 2.124, 4.501], [-8.495, 8.496, 5.954], [-4.247, 4.248, 5.954], [-4.247, 8.496, 5.954], [0.0, 0.0, 5.954], [0.0, 4.248, 5.954], [-10.618, 8.496, 7.501], [-6.371, 4.248, 7.501], [-6.371, 8.496, 7.501], [2.124, 4.248, 7.501], [-2.124, 4.248, 7.501], [-6.428, 10.596, 9.049], [-2.068, 6.412, 9.008], [-6.39, 6.37, 9.076], [2.117, 2.124, 9.136], [-2.059, 2.102, 9.016], [-4.176, 6.672, 10.365], [-8.553, 6.404, 10.447], [-8.502, 10.519, 10.588], [0.061, 6.372, 10.533], [-0.076, 2.024, 10.753], [-3.522, 4.764, 11.847], [-8.764, 8.4, 12.097], [-4.393, 8.656, 12.098], [-0.368, 4.33, 12.146], [-12.246, 8.219, 12.247], [-2.224, 2.033, 12.231], [-6.092, 5.034, 12.94], [1.965, 3.8, 13.306], [-0.848, 6.891, 13.442], [-6.474, 7.322, 14.322], [-10.127, 7.386, 14.62], [-3.089, 8.277, 14.875], [0.116, 2.494, 15.017], [-2.422, 4.664, 14.932], [1.227, 5.607, 15.28], [-9.125, 11.721, 15.301], [-7.379, 9.647, 15.63], [-4.566, 6.421, 15.934], [-11.381, 9.016, 16.239], [-8.173, 6.217, 16.109], [-1.029, 6.878, 16.228], [-5.388, 8.71, 17.494], [-8.677, 8.379, 17.597], [-0.454, 4.432, 17.707], [-6.167, 5.459, 17.792], [-1.042, 1.042, 17.72], [-7.409, 11.324, 17.977], [1.951, 2.342, 18.021], [-3.473, 3.334, 18.034], [-2.921, 6.578, 18.038], [-2.302, 4.758, 20.525], [1.031, 5.58, 20.408], [-4.811, 7.07, 20.443], [-5.65, 3.783, 20.503], [-7.121, 9.354, 20.406], [-8.185, 6.098, 20.287], [-9.347, 11.86, 20.573], [-10.357, 8.597, 20.486], [-0.041, 2.394, 20.476], [-3.709, 3.339, 22.943], [-0.387, 4.319, 22.989], [-6.149, 5.758, 22.933], [-2.824, 6.661, 23.005], [-8.427, 8.089, 23.032], [-5.155, 9.048, 22.99], [-10.795, 10.441, 23.07], [-7.449, 11.362, 22.981], [-1.317, 1.041, 23.11], [-2.325, 4.68, 25.47], [0.859, 5.638, 25.486], [-4.77, 7.117, 25.497], [-5.632, 3.879, 25.402], [-7.123, 9.439, 25.683], [-8.051, 6.119, 25.603], [-9.331, 11.8, 25.496], [-10.422, 8.438, 25.59], [0.034, 2.47, 25.61]]}}, {"contact_face": "(0001)", "contact_strains_percent": [7.0, -4.1], "area_angstrom2": 108.3, "formula": "As32In54P32Sc64", "electron_barrier_eV": -0.39, "hole_barrier_eV": 1.14, "interface_energy_J_per_m2": -2.68, "rough_electron_barriers_at_the_semiconductors_upper_and_lower_faces_from_the_field_in_its_middle_eV": [-0.31, -0.47], "k_mesh": [4, 2, 1], "largest_force_eV_per_angstrom": 0.063, "relaxation_settled": true, "thickest_mixed_layer_angstrom": 4.4, "contact_atoms": 64, "contact_atoms_over_3.6_angstrom_from_the_semiconductors": 22, "structure_from_the_learned_potential": {"lattice_angstrom": [[0.0, 8.496, 0.0], [-12.742, 0.0, 0.0], [-6.343, 2.861, 42.503]], "species": ["Sc", "Sc", "Sc", "Sc", "Sc", "Sc", "Sc", "Sc", "Sc", "Sc", "Sc", "P", "P", "P", "As", "P", "P", "P", "Sc", "Sc", "Sc", "Sc", "Sc", "Sc", "Sc", "Sc", "P", "In", "In", "Sc", "Sc", "In", "In", "In", "In", "Sc", "As", "As", "As", "As", "As", "As", "In", "In", "In", "In", "In", "In", "P", "P", "P", "P", "P", "P", "In", "In", "In", "In", "In", "In", "As", "As", "As", "As", "As", "As", "In", "In", "In", "In", "In", "In", "P", "P", "P", "P", "P", "P", "In", "In", "In", "In", "In", "In", "As", "As", "As", "As", "As", "As", "In", "In", "In", "In", "In", "In", "P", "P", "P", "P", "P", "P", "In", "In", "In", "In", "In", "In", "As", "As", "As", "As", "As", "As", "In", "In", "In", "In", "In", "In", "P", "P", "P", "P", "P", "P", "In", "In", "In", "In", "Sc", "In", "Sc", "In", "P", "Sc", "Sc", "Sc", "Sc", "Sc", "Sc", "Sc", "As", "As", "As", "As", "As", "As", "As", "Sc", "Sc", "Sc", "Sc", "Sc", "Sc", "Sc", "Sc", "Sc", "Sc", "Sc", "Sc", "Sc", "Sc", "Sc", "Sc", "Sc", "Sc", "Sc", "Sc", "Sc", "Sc", "Sc", "Sc", "Sc", "Sc", "Sc", "Sc", "Sc", "Sc", "Sc", "Sc", "Sc"], "cartesian_positions_angstrom": [[-2.906, 5.453, -17.75], [-10.094, 6.925, -17.669], [-0.452, 7.647, -17.556], [-1.804, 2.327, -17.525], [-12.399, 4.672, -17.604], [-3.691, 8.226, -16.83], [-11.28, 1.689, -17.547], [-7.993, 0.958, -17.137], [-8.684, 3.948, -17.46], [-6.436, 6.454, -17.437], [-5.338, 3.214, -17.252], [-8.459, 7.369, -15.833], [-5.665, 1.152, -15.766], [-0.881, 0.777, -15.616], [-2.151, 4.113, -15.486], [-6.794, 4.696, -15.541], [-11.727, 6.049, -15.451], [-9.806, 2.501, -15.38], [-10.826, 0.004, -14.977], [-4.389, 5.329, -14.892], [-12.42, 3.192, -14.865], [-9.361, 5.203, -14.771], [-3.27, 1.717, -14.527], [-6.384, 7.652, -14.334], [-1.335, 6.688, -14.536], [-7.377, 2.522, -14.304], [-3.743, 7.544, -13.791], [-0.2, 0.656, -12.791], [-8.707, 8.174, -12.568], [-10.32, 2.383, -12.56], [-11.321, 6.461, -12.489], [-4.514, 3.644, -12.463], [-8.41, 4.75, -12.083], [-0.461, 4.122, -12.212], [-4.189, 0.88, -11.767], [-4.187, 6.357, -11.361], [-6.417, 8.333, -10.722], [-10.709, 0.04, -10.674], [-10.772, 4.296, -10.581], [-6.321, 4.328, -10.516], [-1.996, 8.46, -10.602], [-2.46, 4.261, -10.514], [-10.603, 6.467, -8.943], [-10.633, 2.127, -8.93], [-6.378, 6.421, -8.872], [-6.37, 2.058, -9.01], [-2.081, 6.386, -8.902], [-2.142, 2.075, -8.941], [-8.495, 6.372, -7.501], [-8.495, 2.124, -7.501], [-4.247, 6.372, -7.501], [-4.247, 2.124, -7.501], [0.0, 6.372, -7.501], [0.0, 2.124, -7.501], [-8.495, 8.496, -6.048], [-8.495, 4.248, -6.048], [-4.247, 8.496, -6.048], [-4.247, 4.248, -6.048], [0.0, 0.0, -6.048], [0.0, 4.248, -6.048], [-10.618, 8.496, -4.501], [-10.618, 4.248, -4.501], [-6.371, 8.496, -4.501], [-6.371, 4.248, -4.501], [-2.124, 8.496, -4.501], [-2.124, 4.248, -4.501], [-10.618, 6.372, -2.952], [-10.618, 2.124, -2.952], [-6.371, 6.372, -2.952], [-6.371, 2.124, -2.952], [-2.124, 6.372, -2.952], [-2.124, 2.124, -2.952], [-8.495, 6.372, -1.5], [-8.495, 2.124, -1.5], [-4.247, 6.372, -1.5], [-4.247, 2.124, -1.5], [0.0, 6.372, -1.5], [0.0, 2.124, -1.5], [-8.495, 8.496, -0.047], [-8.495, 4.248, -0.047], [-4.247, 8.496, -0.047], [-4.247, 4.248, -0.047], [0.0, 0.0, -0.047], [0.0, 4.248, -0.047], [-10.618, 8.496, 1.5], [-10.618, 4.248, 1.5], [-6.371, 8.496, 1.5], [-6.371, 4.248, 1.5], [-2.124, 8.496, 1.5], [-2.124, 4.248, 1.5], [-10.618, 6.372, 3.048], [-10.618, 2.124, 3.048], [-6.371, 6.372, 3.048], [-6.371, 2.124, 3.048], [-2.124, 6.372, 3.048], [-2.124, 2.124, 3.048], [-8.495, 6.372, 4.501], [-8.495, 2.124, 4.501], [-4.247, 6.372, 4.501], [-4.247, 2.124, 4.501], [0.0, 6.372, 4.501], [0.0, 2.124, 4.501], [-8.495, 8.496, 5.954], [-8.495, 4.248, 5.954], [-4.247, 8.496, 5.954], [-4.247, 4.248, 5.954], [0.0, 0.0, 5.954], [0.0, 4.248, 5.954], [-10.618, 8.496, 7.501], [-10.618, 4.248, 7.501], [-6.371, 8.496, 7.501], [-6.371, 4.248, 7.501], [-2.124, 8.496, 7.501], [-2.124, 4.248, 7.501], [-10.704, 6.406, 9.108], [-10.535, 2.109, 8.994], [-6.321, 6.338, 8.982], [-6.403, 2.158, 9.037], [-2.155, 6.374, 9.026], [-2.086, 2.118, 9.037], [-8.431, 6.262, 10.391], [-4.268, 2.089, 10.458], [-12.609, 2.286, 10.58], [-4.323, 6.341, 10.595], [-8.507, 2.113, 10.651], [-0.137, 6.6, 10.706], [-7.818, 8.339, 11.834], [-4.789, 0.078, 12.023], [-9.041, 4.386, 12.025], [-12.463, 4.435, 12.071], [-2.391, 6.535, 12.185], [-3.438, 3.68, 12.267], [-10.612, 1.646, 12.418], [-1.352, 1.273, 12.479], [-10.296, 7.694, 12.57], [-12.51, 7.394, 13.648], [-6.58, 1.93, 14.324], [-4.846, 5.622, 14.445], [-1.415, 3.984, 14.474], [-3.297, 0.484, 14.533], [-8.904, 7.176, 14.651], [-10.371, 3.814, 14.65], [-7.535, 4.646, 14.715], [-2.297, 6.52, 15.017], [-12.573, 1.802, 14.986], [-9.076, 1.416, 15.035], [-3.949, 3.03, 15.139], [-5.767, 8.081, 15.573], [-11.376, 6.138, 15.617], [-10.911, 0.709, 16.909], [-6.448, 5.754, 17.13], [-8.37, 3.173, 17.086], [-1.729, 1.681, 17.095], [-2.952, 4.653, 17.162], [-0.629, 6.937, 17.217], [-7.742, 0.202, 17.246], [-5.135, 1.954, 17.304], [-12.21, 3.89, 17.225], [-3.787, 7.54, 17.311], [-9.741, 5.999, 17.631], [-0.071, 0.501, 19.695], [-11.811, 5.85, 19.957], [-10.479, 2.87, 19.678], [-3.471, 1.222, 19.807], [-2.358, 6.598, 19.883], [-1.272, 3.554, 19.785], [-7.116, 2.069, 19.819], [-5.898, 7.529, 19.77], [-4.741, 4.375, 19.735], [-9.451, 8.231, 19.86], [-8.07, 5.106, 19.916], [-0.452, 7.114, 22.476], [-12.127, 3.925, 22.688], [-10.949, 0.947, 22.385], [-3.977, 7.825, 22.378], [-2.771, 4.759, 22.477], [-1.654, 1.67, 22.369], [-7.413, 0.125, 22.318], [-6.311, 5.541, 22.378], [-5.127, 2.486, 22.3], [-9.811, 6.275, 22.378], [-8.646, 3.151, 22.51]]}, "structure_relaxed_in_r2scan": {"lattice_angstrom": [[0.0, 8.496, 0.0], [-12.742, 0.0, 0.0], [-6.3, 3.01, 42.521]], "species": ["Sc", "Sc", "Sc", "Sc", "Sc", "Sc", "Sc", "Sc", "Sc", "Sc", "Sc", "P", "P", "P", "As", "P", "P", "P", "Sc", "Sc", "Sc", "Sc", "Sc", "Sc", "Sc", "Sc", "P", "In", "In", "Sc", "Sc", "In", "In", "In", "In", "Sc", "As", "As", "As", "As", "As", "As", "In", "In", "In", "In", "In", "In", "P", "P", "P", "P", "P", "P", "In", "In", "In", "In", "In", "In", "As", "As", "As", "As", "As", "As", "In", "In", "In", "In", "In", "In", "P", "P", "P", "P", "P", "P", "In", "In", "In", "In", "In", "In", "As", "As", "As", "As", "As", "As", "In", "In", "In", "In", "In", "In", "P", "P", "P", "P", "P", "P", "In", "In", "In", "In", "In", "In", "As", "As", "As", "As", "As", "As", "In", "In", "In", "In", "In", "In", "P", "P", "P", "P", "P", "P", "In", "In", "In", "In", "Sc", "In", "Sc", "In", "P", "Sc", "Sc", "Sc", "Sc", "Sc", "Sc", "Sc", "As", "As", "As", "As", "As", "As", "As", "Sc", "Sc", "Sc", "Sc", "Sc", "Sc", "Sc", "Sc", "Sc", "Sc", "Sc", "Sc", "Sc", "Sc", "Sc", "Sc", "Sc", "Sc", "Sc", "Sc", "Sc", "Sc", "Sc", "Sc", "Sc", "Sc", "Sc", "Sc", "Sc", "Sc", "Sc", "Sc", "Sc"], "cartesian_positions_angstrom": [[-2.99, 5.61, -17.812], [-10.084, 6.933, -17.692], [-0.442, 7.738, -17.616], [-1.801, 2.332, -17.556], [-12.612, 4.761, -17.563], [-3.755, 8.269, -16.739], [-11.236, 1.814, -17.579], [-7.9, 0.999, -17.085], [-8.594, 3.919, -17.467], [-6.43, 6.472, -17.486], [-5.279, 3.224, -17.27], [-8.437, 7.407, -15.844], [-5.608, 1.236, -15.677], [-0.737, 0.88, -15.672], [-2.168, 4.161, -15.609], [-6.762, 4.724, -15.601], [-11.691, 6.058, -15.436], [-9.734, 2.53, -15.388], [-10.808, 0.044, -14.976], [-4.375, 5.36, -14.851], [-12.35, 3.27, -14.867], [-9.282, 5.261, -14.743], [-3.188, 1.786, -14.499], [-6.361, 7.702, -14.342], [-1.335, 6.808, -14.654], [-7.28, 2.614, -14.293], [-3.698, 7.618, -13.83], [-0.2, 0.764, -12.882], [-8.778, 8.088, -12.626], [-10.28, 2.418, -12.646], [-11.398, 6.434, -12.593], [-4.504, 3.723, -12.42], [-8.418, 4.712, -12.045], [-0.542, 4.108, -12.269], [-4.207, 0.95, -11.812], [-4.051, 6.458, -11.41], [-6.416, 8.361, -10.745], [-10.737, -0.008, -10.676], [-10.794, 4.264, -10.579], [-6.341, 4.291, -10.482], [-1.993, 8.461, -10.651], [-2.454, 4.251, -10.473], [-10.612, 6.438, -8.974], [-10.624, 2.089, -8.971], [-6.365, 6.424, -8.908], [-6.376, 2.033, -9.015], [-2.092, 6.416, -8.903], [-2.143, 2.039, -8.959], [-8.495, 6.372, -7.501], [-8.495, 2.124, -7.501], [-4.247, 6.372, -7.501], [-4.247, 2.124, -7.501], [0.0, 6.372, -7.501], [0.0, 2.124, -7.501], [-8.495, 8.496, -6.048], [-8.495, 4.248, -6.048], [-4.247, 8.496, -6.048], [-4.247, 4.248, -6.048], [0.0, 0.0, -6.048], [0.0, 4.248, -6.048], [-10.618, 8.496, -4.501], [-10.618, 4.248, -4.501], [-6.371, 8.496, -4.501], [-6.371, 4.248, -4.501], [-2.124, 8.496, -4.501], [-2.124, 4.248, -4.501], [-10.618, 6.372, -2.952], [-10.618, 2.124, -2.952], [-6.371, 6.372, -2.952], [-6.371, 2.124, -2.952], [-2.124, 6.372, -2.952], [-2.124, 2.124, -2.952], [-8.495, 6.372, -1.5], [-8.495, 2.124, -1.5], [-4.247, 6.372, -1.5], [-4.247, 2.124, -1.5], [0.0, 6.372, -1.5], [0.0, 2.124, -1.5], [-8.495, 8.496, -0.047], [-8.495, 4.248, -0.047], [-4.247, 8.496, -0.047], [-4.247, 4.248, -0.047], [0.0, 0.0, -0.047], [0.0, 4.248, -0.047], [-10.618, 8.496, 1.5], [-10.618, 4.248, 1.5], [-6.371, 8.496, 1.5], [-6.371, 4.248, 1.5], [-2.124, 8.496, 1.5], [-2.124, 4.248, 1.5], [-10.618, 6.372, 3.048], [-10.618, 2.124, 3.048], [-6.371, 6.372, 3.048], [-6.371, 2.124, 3.048], [-2.124, 6.372, 3.048], [-2.124, 2.124, 3.048], [-8.495, 6.372, 4.501], [-8.495, 2.124, 4.501], [-4.247, 6.372, 4.501], [-4.247, 2.124, 4.501], [0.0, 6.372, 4.501], [0.0, 2.124, 4.501], [-8.495, 8.496, 5.954], [-8.495, 4.248, 5.954], [-4.247, 8.496, 5.954], [-4.247, 4.248, 5.954], [0.0, 0.0, 5.954], [0.0, 4.248, 5.954], [-10.618, 8.496, 7.501], [-10.618, 4.248, 7.501], [-6.371, 8.496, 7.501], [-6.371, 4.248, 7.501], [-2.124, 8.496, 7.501], [-2.124, 4.248, 7.501], [-10.696, 6.402, 9.136], [-10.61, 2.098, 9.038], [-6.334, 6.332, 9.012], [-6.427, 2.158, 9.057], [-2.136, 6.376, 9.036], [-2.117, 2.117, 9.075], [-8.44, 6.278, 10.42], [-4.301, 2.097, 10.468], [-12.691, 2.302, 10.608], [-4.275, 6.313, 10.56], [-8.545, 2.112, 10.607], [-0.116, 6.654, 10.671], [-7.822, 8.383, 11.848], [-4.775, 0.033, 12.001], [-9.039, 4.356, 12.037], [-12.469, 4.468, 12.053], [-2.358, 6.531, 12.188], [-3.419, 3.71, 12.218], [-10.641, 1.61, 12.502], [-1.329, 1.167, 12.529], [-10.308, 7.661, 12.602], [-12.506, 7.21, 13.64], [-6.589, 1.915, 14.338], [-4.848, 5.579, 14.506], [-1.492, 3.971, 14.414], [-3.334, 0.455, 14.534], [-8.82, 7.184, 14.636], [-10.377, 3.889, 14.602], [-7.542, 4.652, 14.831], [-2.322, 6.483, 15.076], [-12.564, 1.9, 14.952], [-9.093, 1.412, 15.033], [-3.963, 3.004, 15.16], [-5.795, 8.046, 15.508], [-11.306, 6.202, 15.702], [-10.963, 0.57, 16.796], [-6.43, 5.687, 17.227], [-8.397, 3.129, 17.066], [-1.775, 1.652, 17.128], [-2.992, 4.63, 17.187], [-0.665, 6.845, 17.294], [-7.729, 0.175, 17.278], [-5.147, 1.927, 17.315], [-12.189, 3.822, 17.19], [-3.843, 7.515, 17.36], [-9.69, 5.977, 17.707], [-0.027, 0.519, 19.629], [-11.75, 5.852, 20.032], [-10.431, 2.898, 19.629], [-3.487, 1.262, 19.862], [-2.337, 6.68, 19.98], [-1.248, 3.613, 19.768], [-7.05, 2.146, 19.844], [-5.908, 7.583, 19.826], [-4.672, 4.441, 19.806], [-9.415, 8.274, 19.861], [-8.047, 5.144, 19.978], [-0.368, 7.177, 22.479], [-12.046, 3.987, 22.775], [-10.963, 1.02, 22.247], [-3.997, 7.844, 22.462], [-2.643, 4.759, 22.515], [-1.606, 1.655, 22.304], [-7.37, 0.214, 22.304], [-6.318, 5.608, 22.378], [-5.083, 2.564, 22.294], [-9.736, 6.383, 22.376], [-8.647, 3.216, 22.544]]}}], "notes_on_the_results": {"notes": ["in cells 1, 2 and 3 the two interfaces together are rich in the semiconductor's anions, as the search could choose among a face's endings and add atoms; a real contact with fewer to draw on could have another barrier", "at electron barriers under 0.10 eV the Fermi level is inside r²SCAN's own conduction band, whose electrons may hold the barrier up", "in all of its cells the two crystals have mixed, so the interface isn't abrupt: the barrier there is that of the mixed layer found, and not of the contact's own crystal and face, and the interface energy includes the heat of that reaction, as far as this thin cell and short search let it go", "the search could add or remove atoms at the chemical potentials given, as if from a reservoir, and the interface energy includes what that gained; had the two crystals been their only source, with pure elements left over or the alloy's proportions shifted, the same cells would give −2.37 J/m², or less if those elements reacted in turn", "along (001) this ordered alloy is a stack of pure planes, and the search tried only three of each face's four endings, so which parent compound's layer meets the contact, and a surplus of up to a plane, may come from that limit or from only a slight preference"]}, "run_times": ["structure search with the learned potential PET-MAD, 3 runs (161 to 199 atoms): 463 to 795 s each on 16 vCPUs (AMD EPYC, Intel Xeon).", "r²SCAN relaxation in our DFT code, 2 runs (182 to 199 atoms): 349 to 356 s each on 60 vCPUs (AMD EPYC).", "r²SCAN single point in our DFT code (199 atoms): 595 s on 60 vCPUs (AMD EPYC).", "r²SCAN relaxation in our DFT code (161 atoms): 417 s on 16 vCPUs (AMD EPYC).", "r²SCAN single point in our DFT code, 2 runs (161 to 182 atoms): 143 to 155 s each on 60 vCPUs (AMD EPYC)."]}